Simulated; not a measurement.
{"material": "amorphous Hf₀.₈Si₀.₂O₂ on GaN", "family": "amorphous insulators on GaN and silicon carbide", "design": {"channel": "GaN", "host": "Hf", "guest": "Si", "share": 0.2, "nitrogen": 0}, "what": "one cell of amorphous Hf₀.₈Si₀.₂O₂", "formula": "Hf28O70Si7", "method": "Quenched from the melt with the learned potential PET-MAD, which also gave the vibrations, and relaxed with its cell in r²SCAN (our DFT code). The gap with vibrations is from one snapshot, so its difference from the gap at rest is noisy. A gap is at Γ. It passes over one filled level for every 20 anions, and up to as many empty ones that are spread over fewer than ten atoms. The optical permittivity is from r²SCAN in VASP.", "check_against_measurements": {"summary": "Barriers for holes were compared with 18 photoemission values from three groups, mostly of simple oxides on GaN. A change of insulator within one group's values was 0.63 eV off, against 1.03 eV for predicting no change, but among the metal oxides alone it was hardly better than predicting no change. Barriers for electrons failed the same check (1.6 eV off, no better than no change), and oxynitrides, the interface's own dipole and the other properties are unchecked.", "properties": {"barrier for holes": {"bar": "missed, with an error in a change of 0.63 eV, where 0.5 was allowed and predicting no change gives 1.03", "least_change_taken_as_resolved": "0.65 eV"}}, "failed": {"barrier for electrons": "an error in a change of 1.63 eV, against a bar of 0.50 and 1.60 for predicting no change"}}, "caveats": ["The hybrid's gaps of these glasses can miss those of real films by about 2 eV either way. Silica's is 9.9 eV against a measured 8.9 (Afanas'ev and Stesmans, 2000), and MgO's barriers on GaN are 2.3 eV for holes and 0.1 for electrons, against a measured 1.2 and 2.8 (Supardan and colleagues, 2019)."], "caution": "Some of these results are doubtful; see the notes after them.", "quench_ps": 13.8, "partly_crystallised": false, "density_g_cm3": 6.947, "optical_permittivity_zz": 3.291, "gap_ev": {"r2scan": 4.619, "hse06": 5.757, "dielectric_dependent_pbe0": 7.048, "dielectric_dependent_pbe0_with_vibrations": 6.89}, "cations": {"Hf": {"anions_around": 6.107, "median_bond_angstrom": 2.1}, "Si": {"anions_around": 4.0, "median_bond_angstrom": 1.634}}, "largest_force_left_ev_angstrom": 0.066, "structure_from_learned_potential": {"lattice_angstrom": [[11.527, 0.0, 0.0], [0.0, 11.527, 0.0], [0.0, 0.0, 11.527]], "sites_fractional": [["Hf", 0.0166, 0.8173, 0.2953], ["O", 0.2844, 0.2463, 0.9148], ["O", 0.4124, 0.7406, 0.727], ["Hf", 0.838, 0.5115, 0.6904], ["O", 0.7824, 0.0839, 0.1187], ["O", 0.53, 0.1091, 0.3782], ["O", 0.2724, 0.0129, 0.2526], ["O", 0.1198, 0.8805, 0.8734], ["O", 0.8072, 0.5987, 0.0666], ["O", 0.2183, 0.6194, 0.168], ["O", 0.7068, 0.9807, 0.2879], ["O", 0.4947, 0.9684, 0.1903], ["O", 0.8586, 0.2872, 0.4806], ["O", 0.2669, 0.6138, 0.565], ["Si", 0.1997, 0.5881, 0.3056], ["Hf", 0.4811, 0.7959, 0.5645], ["Si", 0.5127, 0.454, 0.9366], ["O", 0.1699, 0.7244, 0.3519], ["Hf", 0.9954, 0.2781, 0.5818], ["Hf", 0.7111, 0.3451, 0.4199], ["O", 0.7126, 0.2009, 0.7851], ["Hf", 0.5768, 0.3026, 0.6993], ["Hf", 0.1714, 0.7876, 0.5274], ["O", 0.5181, 0.384, 0.4138], ["O", 0.8513, 0.8055, 0.6842], ["O", 0.4274, 0.3926, 0.6525], ["O", 0.327, 0.1229, 0.492], ["Hf", 0.2825, 0.7953, 0.8269], ["O", 0.4261, 0.1888, 0.7088], ["O", 0.9774, 0.4589, 0.5706], ["O", 0.8868, 0.1447, 0.894], ["O", 0.6858, 0.9621, 0.8745], ["Hf", 0.7239, 0.8067, 0.814], ["Hf", 0.5848, 0.8345, 0.2893], ["O", 0.2538, 0.7008, 0.9636], ["Si", 0.229, 0.737, 0.095], ["O", 0.9066, 0.8451, 0.4318], ["O", 0.3436, 0.0648, 0.0407], ["O", 0.517, 0.3222, 0.8746], ["Hf", 0.2198, 0.0791, 0.904], ["Hf", 0.0088, 0.9103, 0.0097], ["O", 0.9244, 0.673, 0.2846], ["Hf", 0.0041, 0.782, 0.7565], ["Hf", 0.1969, 0.0991, 0.3818], ["Hf", 0.608, 0.1227, 0.2125], ["Si", 0.8354, 0.012, 0.2326], ["O", 0.1029, 0.806, 0.1184], ["Hf", 0.4795, 0.5642, 0.3819], ["O", 0.584, 0.1618, 0.0338], ["O", 0.2069, 0.1381, 0.7356], ["Si", 0.8571, 0.2025, 0.7694], ["Hf", 0.398, 0.5637, 0.687], ["Hf", 0.955, 0.0016, 0.511], ["Hf", 0.2881, 0.3083, 0.7387], ["O", 0.7812, 0.9873, 0.5469], ["O", 0.9134, 0.9076, 0.1706], ["O", 0.6437, 0.4839, 0.9746], ["O", 0.8155, 0.6182, 0.5547], ["O", 0.0853, 0.0608, 0.0077], ["O", 0.9036, 0.3337, 0.7401], ["O", 0.0664, 0.1439, 0.4915], ["O", 0.4703, 0.546, 0.8438], ["O", 0.3189, 0.8812, 0.5653], ["O", 0.7979, 0.4842, 0.3527], ["O", 0.7835, 0.6006, 0.8283], ["O", 0.6357, 0.785, 0.6616], ["O", 0.3198, 0.5271, 0.3409], ["O", 0.6609, 0.7607, 0.1642], ["Hf", 0.1267, 0.5391, 0.6471], ["O", 0.9189, 0.0589, 0.3326], ["O", 0.0548, 0.8969, 0.6218], ["O", 0.6023, 0.8825, 0.4645], ["O", 0.0909, 0.5102, 0.3462], ["O", 0.8986, 0.8339, 0.8986], ["O", 0.2515, 0.2497, 0.3259], ["O", 0.4322, 0.4159, 0.0458], ["O", 0.9967, 0.6012, 0.7527], ["O", 0.6984, 0.2461, 0.2863], ["O", 0.3267, 0.8377, 0.1186], ["O", 0.9217, 0.1326, 0.6638], ["O", 0.6468, 0.7185, 0.9369], ["O", 0.456, 0.2254, 0.2022], ["O", 0.7051, 0.7209, 0.3756], ["Hf", 0.7606, 0.7917, 0.5261], ["Hf", 0.4166, 0.248, 0.3714], ["O", 0.6323, 0.2242, 0.552], ["O", 0.505, 0.6155, 0.5523], ["O", 0.5883, 0.55, 0.2549], ["O", 0.5104, 0.9877, 0.631], ["Hf", 0.4271, 0.2458, 0.0256], ["O", 0.3286, 0.964, 0.818], ["Hf", 0.6233, 0.052, 0.5193], ["Hf", 0.7431, 0.6218, 0.2283], ["Si", 0.7214, 0.6006, 0.9576], ["Hf", 0.725, 0.1039, 0.9463], ["O", 0.4557, 0.746, 0.3764], ["O", 0.1729, 0.7311, 0.7122], ["O", 0.1098, 0.929, 0.4101], ["O", 0.0444, 0.6667, 0.5333], ["Hf", 0.3461, 0.0452, 0.6528], ["O", 0.6886, 0.4264, 0.6571], ["O", 0.2524, 0.4867, 0.7654], ["Si", 0.3576, 0.9725, 0.1514], ["Hf", 0.9422, 0.5618, 0.4241], ["O", 0.1567, 0.3488, 0.6275]]}, "structure_after_r2scan": {"lattice_angstrom": [[11.532, 0.013, 0.061], [0.013, 11.416, 0.322], [0.061, 0.322, 11.475]], "sites_fractional": [["Hf", 0.0171, 0.8153, 0.2981], ["O", 0.2833, 0.2396, 0.9054], ["O", 0.4076, 0.7374, 0.7257], ["Hf", 0.8417, 0.5054, 0.7053], ["O", 0.7739, 0.0799, 0.1173], ["O", 0.5264, 0.1274, 0.3748], ["O", 0.2794, 0.0159, 0.2588], ["O", 0.1179, 0.8881, 0.8737], ["O", 0.8047, 0.581, 0.0734], ["O", 0.2116, 0.6153, 0.1756], ["O", 0.7035, 0.9962, 0.3047], ["O", 0.4969, 0.9655, 0.1944], ["O", 0.8826, 0.3384, 0.4654], ["O", 0.2681, 0.6227, 0.5686], ["Si", 0.1987, 0.5852, 0.3163], ["Hf", 0.4757, 0.8028, 0.5623], ["Si", 0.5149, 0.4469, 0.9303], ["O", 0.1715, 0.7237, 0.3538], ["Hf", 0.0028, 0.2808, 0.5839], ["Hf", 0.713, 0.3424, 0.404], ["O", 0.7145, 0.1868, 0.7875], ["Hf", 0.5822, 0.2937, 0.6958], ["Hf", 0.167, 0.787, 0.5279], ["O", 0.5327, 0.3976, 0.3906], ["O", 0.8471, 0.7881, 0.6895], ["O", 0.4347, 0.3911, 0.643], ["O", 0.3238, 0.138, 0.486], ["Hf", 0.2797, 0.7943, 0.8234], ["O", 0.4316, 0.1827, 0.706], ["O", 0.9826, 0.461, 0.596], ["O", 0.8839, 0.0984, 0.8871], ["O", 0.6656, 0.9443, 0.8761], ["Hf", 0.7169, 0.7925, 0.8181], ["Hf", 0.5908, 0.8245, 0.2873], ["O", 0.2562, 0.706, 0.9701], ["Si", 0.2242, 0.738, 0.1008], ["O", 0.9009, 0.8482, 0.4274], ["O", 0.3433, 0.0573, 0.0399], ["O", 0.5167, 0.3169, 0.8684], ["Hf", 0.221, 0.0712, 0.9], ["Hf", 0.0009, 0.9215, 0.0058], ["O", 0.9263, 0.6677, 0.2936], ["Hf", 0.9984, 0.7804, 0.7643], ["Hf", 0.1965, 0.1082, 0.3757], ["Hf", 0.6058, 0.1274, 0.2079], ["Si", 0.8324, 0.0191, 0.2387], ["O", 0.0977, 0.808, 0.1159], ["Hf", 0.4824, 0.5817, 0.3799], ["O", 0.5774, 0.1518, 0.0266], ["O", 0.2079, 0.1358, 0.7284], ["Si", 0.8586, 0.1811, 0.7695], ["Hf", 0.4033, 0.5615, 0.6839], ["Hf", 0.9524, 0.0035, 0.506], ["Hf", 0.2937, 0.3046, 0.7317], ["O", 0.7807, 0.9801, 0.5514], ["O", 0.925, 0.9259, 0.18], ["O", 0.6425, 0.4648, 0.9829], ["O", 0.8167, 0.6053, 0.5591], ["O", 0.0884, 0.0665, 0.0068], ["O", 0.9089, 0.3149, 0.7492], ["O", 0.0654, 0.1506, 0.4858], ["O", 0.4869, 0.5463, 0.8341], ["O", 0.3109, 0.8874, 0.5677], ["O", 0.7777, 0.4954, 0.3421], ["O", 0.7791, 0.5975, 0.8371], ["O", 0.6314, 0.7823, 0.6645], ["O", 0.3235, 0.5281, 0.3519], ["O", 0.7198, 0.8066, 0.1748], ["Hf", 0.1276, 0.5438, 0.657], ["O", 0.9082, 0.0774, 0.3362], ["O", 0.0465, 0.8938, 0.6215], ["O", 0.6034, 0.8799, 0.458], ["O", 0.0921, 0.5033, 0.3628], ["O", 0.8932, 0.8325, 0.9021], ["O", 0.25, 0.2586, 0.3079], ["O", 0.4223, 0.4109, 0.0323], ["O", 0.9965, 0.5972, 0.7672], ["O", 0.7057, 0.2502, 0.2715], ["O", 0.3232, 0.8329, 0.1337], ["O", 0.9166, 0.1285, 0.6526], ["O", 0.6417, 0.7047, 0.9532], ["O", 0.4558, 0.232, 0.1932], ["O", 0.7018, 0.7122, 0.3874], ["Hf", 0.7598, 0.7844, 0.5301], ["Hf", 0.413, 0.2646, 0.3581], ["O", 0.6515, 0.2247, 0.5455], ["O", 0.5094, 0.6178, 0.5501], ["O", 0.5722, 0.6372, 0.2385], ["O", 0.5098, 0.9885, 0.6129], ["Hf", 0.4215, 0.2387, 0.0174], ["O", 0.3331, 0.9604, 0.8145], ["Hf", 0.6301, 0.0497, 0.5012], ["Hf", 0.7582, 0.6432, 0.225], ["Si", 0.7168, 0.585, 0.9667], ["Hf", 0.714, 0.0809, 0.9449], ["O", 0.4436, 0.7586, 0.3864], ["O", 0.1663, 0.7283, 0.7168], ["O", 0.1046, 0.9323, 0.4057], ["O", 0.0433, 0.6624, 0.5324], ["Hf", 0.3471, 0.0466, 0.6464], ["O", 0.6917, 0.4225, 0.6819], ["O", 0.2602, 0.4792, 0.7662], ["Si", 0.3591, 0.9674, 0.1578], ["Hf", 0.9326, 0.5356, 0.4327], ["O", 0.1617, 0.3501, 0.6232]]}, "notes_on_the_results": {"known_limit": "Against 12 measured cases on GaN and SiC, ten of this method's conduction edges were within about 0.8 eV, as often high as low. MgO's was about 3 eV too low, and that of an oxide of Al and Ti 1.5 eV too high. So a change in the barrier for electrons between insulators was no better than predicting none. "}, "run_times": ["r²SCAN and HSE06 on the channel's crystal in our DFT code (4 atoms): 11 s on 16 vCPUs (Intel Xeon).", "melt, quench and vibrations of the glass with PET-MAD, 6 runs (105 atoms): 2,193 to 2,435 s each on 4 vCPUs (AMD EPYC).", "r²SCAN relaxation of the glass in our DFT code, 6 runs (105 atoms): 224 to 977 s each on 16 vCPUs (AMD EPYC, Intel Xeon).", "levels of the glass in our DFT code, once with HSE06 and twice with dielectric-dependent PBE0, 6 runs (105 atoms): 405 to 776 s each on 16 vCPUs (AMD EPYC, Intel Xeon).", "melt and quench of the insulator on the channel with PET-MAD, 10 runs (282 atoms): 872 to 2,160 s each on 16 vCPUs (AMD EPYC, Intel Xeon).", "r²SCAN relaxation of the stack in our DFT code, 10 runs (372 atoms): 376 to 1,390 s each on 16 vCPUs (AMD EPYC, Intel Xeon)."]}